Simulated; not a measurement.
{"formula": "Ag2PbNpBr8", "space_group": "P-1", "property": "relaxed structure and formation energy", "method": {"name": "r²SCAN+rVV10", "program": "dft", "known_error": "On compounds of Pa to Cm in our tests, with or without rVV10, it missed over 50 measured formation enthalpies by 0.07 to 0.08 eV per atom and 147 volumes by 2.2% on average."}, "notes": ["A learned potential took the relaxation's first steps, and DFT finished it. No distortion of lower symmetry was looked for, except any that an order of spins or orbitals brings, so the crystal may be unstable against one.", "The values with spin–orbit coupling rest on a further run, with no atom moved and the spins started along c. All the others leave it out. With Pa to Cm we haven't tested the coupling's effect on the formation energy against measurement, and it can differ much between functionals and between programs.", "The hull is built from a list of measured and predicted phases of these elements, in the same method. Most of those were relaxed by a learned potential and then loosely by DFT, which in a few left the potential's cell as it was.", "In our tests the cohesive energies of 22 transition metals missed by 0.4 eV per atom on average, and a compound carries its elements' errors in proportion.", "In our tests the cohesive energies of Th to Cm missed by up to 1 eV per atom.", "Without spin–orbit coupling, which lowers free atoms of Tl, Pb, Bi and Po, the cohesive energy is too high.", "A label such as Br1 counts that element's sites, in the structure's order.", "Our list of phases has no other structure of this formula, so none was compared.", "A partly filled 5f shell has several states in r²SCAN, and a calculation can end in one that is up to 0.1 eV per atom above the lowest, with another gap and another ranking of the magnetic orders.", "The moments on neptunium are the spins alone, without the orbital moment, which opposes the spin and is usually as large or larger. The real moments on neptunium, and their order, may be quite different, or they may vanish.", "Neptunium has no stable isotope, so this crystal is radioactive.", "r²SCAN+rVV10 can choose the wrong magnetic order, or give one to a crystal that really has none."], "caution": "Some of these results are doubtful; see the notes after them.", "structure": {"cell": {"a": 6.802, "b": 6.818, "c": 8.773, "alpha": 71.33, "beta": 89.8, "gamma": 78.95}, "sites": [["Ag", "2i", 0.502, 0.2936, 0.1919], ["Pb", "1a", 0, 0, 0], ["Np", "1b", 0, 0, 0.5], ["Br", "2i", 0.083, 0.2768, 0.2016], ["Br", "2i", 0.1319, 0.233, 0.6703], ["Br", "2i", 0.3762, 0.7605, 0.514], ["Br", "2i", 0.4133, 0.7415, 0.0884]], "relaxed_in": "r²SCAN+rVV10", "before_relaxation": {"source": "a calculated one from the Alexandria database", "space_group": "P-1", "cell": {"a": 7.076, "b": 7.342, "c": 8.886, "alpha": 73.47, "beta": 89.8, "gamma": 78.27}, "sites": [["Ag", "2i", 0.4722, 0.3411, 0.1856], ["Pb", "1a", 0, 0, 0], ["Np", "1b", 0, 0, 0.5], ["Br", "2i", 0.0997, 0.2442, 0.2137], ["Br", "2i", 0.1264, 0.2129, 0.6777], ["Br", "2i", 0.3617, 0.7623, 0.5269], ["Br", "2i", 0.3988, 0.7426, 0.0746]]}}, "values": {"formation_energy_eV_per_atom": -1.059, "energy_above_hull_meV_per_atom": 29, "cohesive_energy_eV_per_atom": 3.24, "band_gap_eV": 0.83, "gap_is_direct": false, "least_direct_gap_eV": 0.85, "density_g_per_cm3": 5.71, "volume_Å3_per_atom": 31.47, "magnetic_order": "ferromagnetic", "kind_of_order_is_decided_in_this_method": false, "net_moment_μB_per_formula_unit": 3.0, "formation_energy_with_spin_orbit_eV_per_atom": -1.03, "band_gap_with_spin_orbit_eV": 0.84, "dimensions_of_bonding": 3, "is_polar": false, "nearest_neighbours_Å": {"Ag–Br": 2.6, "Np–Br": 2.74, "Pb–Br": 2.98}, "neighbours": {"Ag": "4 Br (2 at 2.60, 1 at 2.83 and 1 at 2.87 Å) [AgBr₄, with angles of 92 to 149°]", "Pb": "6 Br (2 at 2.98, 2 at 3.05 and 2 at 3.09 Å) [PbBr₆ octahedron, angles 78 to 102°]", "Np": "6 Br (2 at 2.74, 2 at 2.76 and 2 at 2.82 Å) [NpBr₆ octahedron]", "Br1": "1 Np at 2.82 Å, 1 Ag at 2.87 Å and 1 Pb at 3.09 Å", "Br2": "1 Np at 2.76 Å and 1 Pb at 3.05 Å", "Br3": "1 Ag at 2.60 Å and 1 Np at 2.74 Å", "Br4": "2 Ag at 2.60 and 2.83 Å and 1 Pb at 2.98 Å"}, "shortest_distances_of_other_pairs_Å": {"Ag–Ag": 3.63}, "lowest_mixture_of_other_formulas": [{"formula": "Ag2NpBr6", "space_group": "R-3", "share_of_atoms": 0.75, "formation_energy_eV_per_atom": -1.099, "structure_is_from": "Alexandria"}, {"formula": "PbBr2", "space_group": "Pnma", "share_of_atoms": 0.25, "formation_energy_eV_per_atom": -1.055, "structure_is_from": "the Materials Project"}], "energy_above_that_mixture_meV_per_atom": 29}, "notes_on_the_results": {"notes": ["Another state ties with parallel spins, which are shown by convention.", "The lowest orders that were compared lie within 1 meV per magnetic atom of each other, so in this method the crystal would order only below about 10 K, if at all, unless other pairs of spins couple more strongly.", "Through its 4 Br, Ag shares an edge with 1 Ag, and corners with 3 Pb and 2 Np. Through its 6 Br, Pb shares edges with 2 Np, and corners with 6 Ag. Through its 6 Br, Np shares edges with 2 Pb, and corners with 4 Ag.", "The formation energy is relative to fcc Ag, fcc Pb, α-Np and solid Br₂.", "The magnetic order is undecided, since the lowest states are too close to rank with confidence.", "The gap depends on the order: in r²SCAN+rVV10 and on the same k-points, another state, with opposed spins and no net moment, has a gap that is 0.05 eV wider.", "The band gap is indirect, from the zone-boundary point k = (0.5, 0, −0.5) to the zone-boundary point k = (0.5, 0, 0). Both edges of the gap belong to the majority spin. The least direct gap within one spin lies at the zone-boundary point k = (0.5, 0, −0.5). r²SCAN puts the filled 5f levels of neptunium too high and the empty ones too low, so the real gap may be much wider than r²SCAN's, as it was by 1.5 to 2 eV in our tests of three dioxides. Here k is in the reciprocal axes of the conventional cell.", "Spin–orbit coupling changes the gap by at most a third, and on average narrows the direct gaps by under a third of the least one, so the bands are taken not to be inverted by it."]}, "run_times": {"relaxation_and_ground_state": ["The learned potential PET-OMat, first guess at the structure, which DFT may not use (12 atoms): 6 s on 4 vCPUs (AMD EPYC).", "r²SCAN+rVV10 single point, 26 runs: from 24 s (12 atoms, 72 k-points, spin-polarised, light settings) to 2.6 min (12 atoms, 120 k-points, spin-polarised) on 16 vCPUs, summing to 31 min.", "r²SCAN+rVV10 relaxation, 2 runs (12 atoms, spin-polarised): 51 s (60 k-points, 2 steps) and 6.1 min (24 k-points, 17 steps) on 16 vCPUs.", "r²SCAN+rVV10 single point with band energies, 3 runs (12 atoms, spin-polarised): from 26 s (40 k-points, bands at 16 k-points) to 72 s (120 k-points, bands at 29 k-points) on 16 vCPUs, summing to 2.6 min.", "r²SCAN+rVV10+SOC single point with band energies, 2 runs (12 atoms, 40 k-points): 4.8 min (bands at 16 k-points) and 8.4 min (with a search for the band edges over many further k-points) on 16 vCPUs.", "Together these used 14 vCPU-hours."]}}